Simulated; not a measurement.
{"material": "amorphous SiO₂/largely crystalline HfO₂ with an oxide layer of 75% Ga and 25% W", "family": "dipole layers between amorphous silica and largely crystalline hafnia", "design": {"dopant": "W", "codopant": "Ga", "share": 75}, "added_cations_1e14_per_cm2": {"Ga": 5.44, "W": 1.81}, "method": "Learned potentials made this structure. NEP89 quenched the two films, and PET-MAD relaxed them, and then, with every mass set to 25 u, melted the middle of the stack at 5000 K, held it at 3200 K for 4.5 ps, cooled it to 1400 K in 9 ps and then to 100 K, and relaxed it. r²SCAN at 500 eV (PAW, Γ point, dipole correction) then relaxed it for up to 12 steps, towards 0.12 eV/Å. Atoms tagged 0 stayed where the potentials put them, and those tagged 2 moved as one body. The undoped stacks' and crystalline oxides' values were calculated beforehand in the DFT code, with the same PAW files. A threshold shift is the vacuum step of a blank, which is the same stack with a layer of HfO₂, less this stack's.", "check_against_measurements": "This method missed its check: for six elements, differences between mean shifts were 0.32 V off, where 0.25 was allowed and predicting no change gives 0.44. That supports a large change's direction, and not its size. The other quantities are unchecked. No measured shift was compared for Ga. No measured shift was compared for W.", "limits": "There is no silicon channel, gate metal or fixed charge, and the layer was put at the interface by hand. The potentials have no explicit long-range electrostatics. PET-MAD's energies favour large dipoles more than r²SCAN's do, so it probably exaggerates differences between layers. The slab's free faces can set its gap. The melt's height is fixed by an assumed volume for each oxide, which the added thickness mostly repeats.", "note": "This is one small glass. Its step scatters from glass to glass by 0.6 to 1.2 V, depending on the layer, so only the mean of many is a prediction. A state's shares are as the DFT code divides it among the atoms, and another division would give other shares.", "zero_of_the_shifts": "The blank only adds HfO₂ to HfO₂, which should shift nothing, yet its vacuum step lies 0.26 ± 0.05 V from that of the stack with no layer, for an unknown cause. So the zero of these shifts is unsure by about that much, and those from the blank were mostly more negative than the measured ones.", "threshold_shift_of_all_cells_V": {"mean": 0.185, "standard_error": 0.071, "cells": 127, "mean_from_the_stack_with_no_layer": 0.453}, "r2SCAN": {"vacuum_step_hafnia_less_silica_eV": -1.613, "slab_gap_eV": 3.405, "highest_filled_state_shares": {"O": 0.95, "Si": 0.0, "Hf": 0.04, "Ga": 0.01, "W": 0.0}, "lowest_empty_state_shares": {"O": 0.39, "Si": 0.02, "Hf": 0.01, "Ga": 0.05, "W": 0.53}, "threshold_shift_V": -0.282, "largest_force_left_eV_per_angstrom": 0.051, "dopants": {"Ga": {"effective_coordination_number": 4.3, "oxygen_bond_angstrom": 1.888, "share_of_its_oxygens_on_Si": 0.19, "share_of_its_oxygens_on_Hf": 0.67}, "W": {"effective_coordination_number": 3.92, "oxygen_bond_angstrom": 1.802, "share_of_its_oxygens_on_Si": 0.33, "share_of_its_oxygens_on_Hf": 0.22}}, "Si_O_Si_bridges": 44, "oxygens_on_one_Si": 8, "O_O_bonds": 0}, "structure_from_the_learned_potentials": {"cell_angstrom": [10.5, 10.5, 29.0], "elements": "O O O O Si Si O Si Si Si Si O O Si O O O O Si O O O Si O O O Si Si O Si Si Si Si O O O O Si O O O Si O Si O O O O Si O O O O O O Si Si O Si O O O O O Si O O O O Si O O Hf O O O O O O O O O O O O O O Hf O Hf O Hf O O Hf O O O O O Hf Hf O Hf O O O O O Hf O Hf Hf Hf O Hf O Hf O Hf O O O O O O Hf Hf Hf O Hf O O O Hf Hf Hf O O O O Hf Hf O O Ga O O O O Ga Ga O Ga Ga O O O O W W O O O O Ga O", "tags": "11100110101111110100100100100100010101110111101110000011010011101010010111211112112221122211221212112121222222211222121212121112221211212112111211111111111111111111111", "positions_angstrom": [[1.643, 3.31, 10.518], [0.092, 6.21, 13.243], [2.001, 4.367, 12.916], [1.158, 9.436, 7.266], [10.282, 9.322, 8.073], [6.573, 5.773, 12.249], [2.19, 9.873, 13.447], [3.871, 9.848, 6.581], [1.461, 3.055, 12.112], [7.702, 5.45, 6.532], [4.068, 0.102, 9.521], [4.083, 6.958, 10.766], [1.207, 5.892, 10.921], [9.241, 7.1, 13.168], [4.391, 8.803, 12.687], [8.019, 6.056, 12.864], [6.388, 6.367, 6.333], [0.388, 10.48, 11.732], [8.786, 3.986, 8.925], [4.925, 8.612, 6.411], [10.24, 4.59, 9.168], [4.45, 1.598, 8.902], [5.206, 7.167, 7.094], [8.307, 10.244, 10.691], [5.641, 7.363, 8.659], [8.546, 9.056, 5.493], [4.086, 7.254, 12.358], [4.771, 2.083, 7.389], [7.656, 3.997, 5.798], [1.192, 4.7, 9.826], [1.164, 9.407, 5.655], [3.706, 4.853, 7.989], [9.131, 0.048, 5.896], [4.822, 4.95, 9.189], [3.899, 6.18, 7.053], [8.161, 3.547, 10.391], [9.299, 10.493, 7.525], [7.282, 3.033, 11.685], [1.826, 10.315, 16.206], [5.326, 6.445, 13.039], [9.624, 7.906, 7.612], [9.738, 9.534, 11.074], [2.642, 6.885, 12.948], [6.766, 0.07, 11.112], [5.52, 10.072, 10.165], [0.422, 7.996, 5.247], [2.946, 10.464, 10.731], [6.618, 6.34, 10.737], [5.286, 6.368, 9.841], [3.931, 3.467, 7.157], [6.352, 2.299, 7.257], [4.395, 0.877, 6.346], [0.125, 0.099, 5.189], [2.744, 9.601, 5.396], [3.851, 8.978, 15.263], [1.975, 0.203, 12.069], [9.46, 7.758, 5.976], [9.418, 8.245, 12.014], [7.792, 2.586, 6.603], [8.871, 6.288, 5.756], [6.232, 4.199, 12.088], [6.578, 1.669, 11.216], [8.938, 7.652, 14.637], [8.246, 1.367, 5.613], [2.236, 9.322, 14.976], [8.867, 2.793, 7.814], [2.274, 1.732, 12.501], [2.251, 5.004, 8.688], [7.91, 5.144, 8.138], [1.474, 5.851, 12.524], [3.472, 9.816, 8.169], [10.434, 9.2, 9.653], [2.047, 2.439, 18.439], [1.4, 4.354, 18.459], [1.565, 9.539, 23.808], [9.206, 3.831, 15.101], [9.125, 4.021, 18.016], [9.847, 0.882, 14.738], [5.834, 6.145, 20.114], [6.808, 6.041, 23.811], [3.275, 9.492, 20.174], [3.28, 0.773, 18.323], [1.88, 7.789, 21.991], [9.623, 9.544, 23.758], [9.619, 6.048, 23.766], [9.36, 9.589, 16.896], [8.592, 2.652, 20.178], [5.66, 0.791, 23.38], [4.41, 4.298, 21.798], [8.252, 6.044, 22.289], [5.868, 9.499, 20.052], [4.762, 7.845, 19.719], [4.41, 0.791, 21.793], [7.136, 4.293, 21.995], [10.059, 7.772, 16.241], [7.135, 0.792, 21.995], [3.36, 5.979, 19.736], [4.366, 6.051, 23.756], [8.586, 5.969, 20.129], [3.981, 3.549, 17.895], [5.664, 4.293, 23.383], [4.817, 0.658, 19.633], [7.134, 7.793, 21.998], [4.783, 4.287, 19.699], [1.883, 0.791, 21.991], [9.662, 0.793, 21.805], [9.622, 2.542, 23.76], [6.809, 9.543, 23.811], [1.88, 4.295, 21.985], [2.998, 9.54, 22.275], [4.367, 9.544, 23.748], [9.791, 0.848, 19.735], [2.004, 9.663, 18.552], [0.417, 0.791, 23.386], [9.661, 4.295, 21.806], [5.66, 7.792, 23.384], [0.661, 0.744, 18.194], [0.418, 4.292, 23.387], [8.647, 7.462, 18.063], [0.415, 7.79, 23.389], [0.553, 9.555, 20.008], [1.564, 6.038, 23.809], [8.53, 9.46, 19.982], [1.565, 2.545, 23.802], [3.765, 3.474, 15.192], [3.33, 2.68, 20.167], [7.434, 2.805, 18.261], [3.0, 6.043, 22.278], [8.25, 9.543, 22.287], [4.367, 2.544, 23.747], [10.153, 4.325, 19.771], [6.809, 2.542, 23.807], [7.832, 2.741, 13.244], [3.513, 8.215, 17.992], [8.252, 2.542, 22.286], [9.963, 7.793, 19.705], [2.999, 2.544, 22.273], [5.752, 10.384, 17.714], [8.288, 0.941, 18.315], [9.662, 7.79, 21.805], [0.64, 6.18, 19.834], [2.019, 6.227, 18.114], [7.617, 9.478, 18.112], [4.409, 7.791, 21.795], [10.393, 2.91, 12.379], [10.344, 4.129, 16.542], [6.338, 4.673, 18.185], [3.587, 5.825, 16.638], [6.132, 7.78, 18.028], [0.392, 5.877, 16.658], [4.937, 8.902, 16.86], [0.169, 0.749, 16.317], [4.973, 0.783, 14.242], [7.223, 6.254, 18.794], [9.617, 2.41, 13.892], [6.77, 2.618, 16.4], [0.889, 7.97, 18.041], [0.879, 2.608, 16.601], [6.316, 9.023, 15.426], [5.45, 9.678, 13.98], [4.64, 4.394, 16.305], [6.711, 9.912, 12.623], [0.606, 2.483, 19.93], [5.888, 2.419, 19.56], [1.204, 8.114, 15.187], [7.357, 3.583, 14.97], [6.122, 4.916, 15.294]]}, "structure_after_r2SCAN": {"cell_angstrom": [10.5, 10.5, 29.0], "elements": "O O O O Si Si O Si Si Si Si O O Si O O O O Si O O O Si O O O Si Si O Si Si Si Si O O O O Si O O O Si O Si O O O O Si O O O O O O Si Si O Si O O O O O Si O O O O Si O O Hf O O O O O O O O O O O O O O Hf O Hf O Hf O O Hf O O O O O Hf Hf O Hf O O O O O Hf O Hf Hf Hf O Hf O Hf O Hf O O O O O O Hf Hf Hf O Hf O O O Hf Hf Hf O O O O Hf Hf O O Ga O O O O Ga Ga O Ga Ga O O O O W W O O O O Ga O", "tags": "11100110101111110100100100100100010101110111101110000011010011101010010111211112112221122211221212112121222222211222121212121112221211212112111211111111111111111111111", "positions_angstrom": [[1.728, 3.339, 10.507], [0.126, 6.275, 13.226], [2.015, 4.4, 12.928], [1.158, 9.436, 7.266], [10.282, 9.322, 8.073], [6.609, 5.797, 12.238], [2.255, 9.898, 13.35], [3.871, 9.848, 6.581], [1.512, 3.096, 12.091], [7.702, 5.45, 6.532], [4.089, 0.105, 9.494], [4.097, 6.908, 10.735], [1.215, 5.902, 10.916], [9.273, 7.157, 13.126], [4.424, 8.835, 12.554], [8.065, 6.099, 12.823], [6.388, 6.367, 6.333], [0.409, 10.548, 11.688], [8.786, 3.986, 8.925], [4.925, 8.612, 6.411], [10.245, 4.564, 9.192], [4.45, 1.598, 8.902], [5.206, 7.167, 7.094], [8.361, 10.318, 10.6], [5.641, 7.363, 8.659], [8.546, 9.056, 5.493], [4.115, 7.272, 12.306], [4.771, 2.083, 7.389], [7.656, 3.997, 5.798], [1.203, 4.706, 9.826], [1.164, 9.407, 5.655], [3.706, 4.853, 7.989], [9.131, 0.048, 5.896], [4.848, 4.926, 9.165], [3.899, 6.18, 7.053], [8.143, 3.555, 10.373], [9.299, 10.493, 7.525], [7.277, 3.043, 11.664], [1.982, 10.387, 16.087], [5.373, 6.511, 13.006], [9.624, 7.906, 7.612], [9.768, 9.587, 11.037], [2.682, 6.911, 12.918], [6.811, 0.092, 11.016], [5.561, 10.08, 10.09], [0.422, 7.996, 5.247], [2.974, 10.506, 10.696], [6.645, 6.308, 10.708], [5.311, 6.338, 9.82], [3.931, 3.467, 7.157], [6.352, 2.299, 7.257], [4.395, 0.877, 6.346], [0.125, 0.099, 5.189], [2.744, 9.601, 5.396], [3.956, 9.013, 15.126], [2.001, 0.256, 12.011], [9.46, 7.758, 5.976], [9.435, 8.307, 11.979], [7.792, 2.586, 6.603], [8.871, 6.288, 5.756], [6.255, 4.219, 12.118], [6.57, 1.677, 11.203], [8.982, 7.733, 14.59], [8.246, 1.367, 5.613], [2.349, 9.368, 14.868], [8.867, 2.793, 7.814], [2.3, 1.768, 12.496], [2.251, 5.004, 8.688], [7.91, 5.144, 8.138], [1.502, 5.884, 12.514], [3.472, 9.816, 8.169], [10.476, 9.197, 9.644], [2.242, 2.574, 18.275], [1.617, 4.484, 18.296], [1.796, 9.681, 23.64], [9.321, 3.872, 15.001], [9.323, 4.122, 17.864], [9.958, 0.93, 14.642], [6.044, 6.299, 19.995], [7.039, 6.182, 23.643], [3.513, 9.626, 19.998], [3.456, 0.908, 18.174], [2.111, 7.93, 21.823], [9.854, 9.686, 23.59], [9.85, 6.19, 23.598], [9.531, 9.71, 16.788], [8.796, 2.79, 20.009], [5.891, 0.933, 23.212], [4.641, 4.44, 21.63], [8.483, 6.186, 22.121], [6.12, 9.633, 19.854], [4.967, 7.972, 19.557], [4.641, 0.933, 21.625], [7.366, 4.435, 21.827], [10.17, 7.875, 16.14], [7.365, 0.934, 21.827], [3.572, 6.11, 19.554], [4.597, 6.193, 23.588], [8.801, 6.095, 19.97], [4.205, 3.627, 17.729], [5.895, 4.434, 23.215], [5.014, 0.785, 19.452], [7.365, 7.934, 21.83], [4.973, 4.428, 19.541], [2.114, 0.933, 21.823], [9.893, 0.934, 21.637], [9.853, 2.684, 23.592], [7.04, 9.684, 23.643], [2.111, 4.437, 21.817], [3.229, 9.682, 22.107], [4.598, 9.685, 23.58], [9.976, 0.982, 19.566], [2.195, 9.788, 18.392], [0.648, 0.932, 23.218], [9.892, 4.437, 21.638], [5.89, 7.934, 23.216], [0.842, 0.872, 18.045], [0.649, 4.433, 23.219], [8.806, 7.603, 17.943], [0.646, 7.931, 23.221], [0.774, 9.692, 19.861], [1.795, 6.179, 23.641], [8.754, 9.614, 19.835], [1.796, 2.686, 23.634], [4.001, 3.564, 14.989], [3.536, 2.828, 20.0], [7.608, 2.941, 18.128], [3.231, 6.184, 22.11], [8.481, 9.684, 22.119], [4.598, 2.685, 23.579], [10.374, 4.459, 19.605], [7.039, 2.684, 23.639], [7.888, 2.748, 13.194], [3.681, 8.314, 17.831], [8.483, 2.684, 22.118], [10.179, 7.937, 19.551], [3.23, 2.686, 22.105], [5.888, 10.492, 17.543], [8.436, 1.078, 18.152], [9.893, 7.931, 21.637], [0.848, 6.316, 19.666], [2.211, 6.36, 17.927], [7.757, 9.611, 18.002], [4.64, 7.933, 21.627], [10.432, 2.97, 12.284], [10.518, 4.231, 16.381], [6.55, 4.812, 18.084], [3.778, 5.885, 16.497], [6.304, 7.895, 17.861], [0.542, 5.982, 16.536], [5.101, 8.978, 16.699], [0.332, 0.841, 16.191], [5.052, 0.823, 14.028], [7.418, 6.386, 18.664], [9.686, 2.442, 13.796], [6.752, 2.83, 16.304], [1.06, 8.101, 17.889], [1.058, 2.715, 16.433], [6.425, 9.105, 15.265], [5.512, 9.706, 13.825], [4.849, 4.46, 16.139], [6.792, 9.865, 12.492], [0.809, 2.613, 19.767], [6.088, 2.546, 19.421], [1.312, 8.174, 15.084], [7.479, 3.695, 14.857], [6.315, 5.084, 15.151]]}, "run_times": ["melt and quench of 2 cells with the learned potential PET-MAD, 64 runs (167 atoms): 2,090 to 6,713 s each on 4 vCPUs (AMD EPYC, Intel Xeon).", "r²SCAN relaxation, 127 runs (167 atoms): 114 to 1,337 s each on 16 vCPUs (AMD EPYC, Intel Xeon).", "HSE06 single point, 4 runs (167 atoms): 432 to 1,443 s each on 16 vCPUs (AMD EPYC, Intel Xeon)."]}